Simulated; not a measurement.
{"formula": "Li4Pt2AlGe", "space_group": "P-4m2", "property": "optical response and colour of a metal", "method": {"name": "r²SCAN", "program": "dft", "known_error": "In our tests on 21 metals, its reflectance near 633 nm missed the measured one by 4 percentage points in the median, but by 19 to 28 in copper, TiN and AuAl₂, and in an earlier test by 38 in VN."}, "notes": ["The spectrum is that of independent particles, without local fields or spin–orbit coupling. The free electrons' damping isn't calculated, but taken as 0.1 eV. The transitions between bands are smeared by 0.1 eV, and their lifetimes, which would smooth peaks and dips, are left out.", "A reflectance is a flat surface's at normal incidence, and the colour is that of its mirror reflection in daylight. They and ε are means over polarisations. The film is free-standing and has that mean ε, and the sunlight is AM1.5G. The sphere is far smaller than the wavelength, and a value for a range is a mean over photon energy.", "The lowest plasmon is taken as the first energy at which ε₁ rises through zero with an ε₂ under 2, or under 5 if that zero is sharp. The strongest peak of energy loss can lie far higher. Over 8 eV ε₁ often grazes zero, so the plasmon can be many eV wide, and another zero could have counted. Its energy hasn't been tested against measurement."], "values": {"unscreened_plasma_energy_of_free_electrons_eV": 6.49, "least_unscreened_plasma_energy_over_polarisations_eV": 5.77, "polarisation_of_plasmon_and_onset": "across c", "lowest_plasmon_eV": 15.5, "interband_onset_eV": null, "reflectance_percent": {"450 nm": 58, "550 nm": 77, "633 nm": 85, "650 nm": 86}, "permittivity_at_633_nm": {"ε1": -14, "ε2": 5.2}, "interband_ε2": {"0.5 eV": 81, "0.75 eV": 54, "1 eV": 28, "1.25 eV": 16, "1.5 eV": 12, "2 eV": 4.4, "3 eV": 3.7, "5 eV": 5.6}, "plasmonic_quality_−ε1/ε2_at_633_nm": 2.8, "colour_CIELAB": {"L*": 90, "a*": 0, "b*": 17, "C*": 17}, "sunlight_absorbed_by_an_opaque_piece_percent": 21, "daylight_through_a_10_nm_film_percent": 51, "width_of_hyperbolic_range_eV": 0.0, "absorption_of_a_small_sphere_in_water_um2_per_um3": {"400 to 700 nm": 41, "700 to 1350 nm": 2.1}, "mean_interband_ε2_from_800_to_2500_nm": 35}, "structure": {"cell": {"a": 4.246, "c": 6.006}, "sites": [["Li", "1a", 0, 0, 0], ["Li", "1c", 0.5, 0.5, 0.5], ["Li", "2g", 0, 0.5, 0.255], ["Pt", "2g", 0, 0.5, 0.7499], ["Al", "1b", 0.5, 0.5, 0], ["Ge", "1d", 0, 0, 0.5]], "relaxed_in": "r²SCAN", "starting_structure": "a calculated one from the Open Quantum Materials Database"}, "ground_state": {"method": "r²SCAN", "program": "dft", "energy_above_hull_meV_per_atom": 14, "magnetic_order": "none"}, "notes_on_the_results": {"notes": ["The free electrons' plasma energy is 6.49 eV (6.8 across c and 5.8 along c). The plasmon is given for light polarised across c, where the crystal conducts best. That polarisation's ε₁ first rises through zero at 3.94 eV, but with an ε₂ of 4.4 that is too damped to count as a plasmon. With such a loss a zero counts only if its width is under a fifth of its energy, and this one's width is 3.65 eV. The lowest zero that is sharp, or has little loss, is the plasmon at 15.50 eV.", "Up to 8 eV, the mean ε₂ of the transitions between bands has local peaks of 5.1 at 3.4 eV and 6.7 at 5.3 eV. For light polarised across c, the ε₂ of the transitions between bands is already over 1 at 0.3 eV, the lowest energy that is looked at, so no onset is given. A clear window, in which it stays under 1 just above the plasmon, is looked for only where the plasmon lies under 5 eV.", "Between 0.5 and 5 eV, a small sphere of it in water absorbs with its most prominent peak at 2.84 eV, where its cross-section for each volume is 83 μm² per μm³ and ε is −3.4 + 3.4i for the polarisation that absorbs most. The sphere's plasmon needs ε₁ near −3.5 and a small ε₂.", "From 3.94 eV to 4.12 eV, ε₁ is negative for one polarisation and positive for another, and that is the widest of several such stretches. But to count as hyperbolic it has to be larger in size than ε₂ in both, and no such range is 0.05 eV wide. Within that stretch it comes nearest at 4.05 eV, where ε is 0.35 + 4.3i across c and −0.27 + 3.8i along c."]}, "run_times": {"this_property": ["r²SCAN single point with independent-particle optics (8 atoms, 490 k-points, 245-point k-mesh for the optics, 80 bands, k·p interpolation between the k-points): 51 s on 4 vCPUs (Intel Xeon)."]}}